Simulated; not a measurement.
{"formula": "CaBiMgO4", "space_group": "Imma", "property": "orbital make-up of the electronic states", "method": {"name": "r²SCAN, with Löwdin's projections of the states", "program": "our DFT code", "known_error": "In our tests on 61 crystals, our DFT code and VASP agreed within 0.05 eV on a centre and 1 point on a share nine times in ten, but another choice of orbitals often changes a share by 10 to 60% of itself, and typically moves a centre by 0.1 eV, or by 0.3 for an early metal's d and 0.7 for a metal's p."}, "notes": ["Our DFT code projects the states on free atoms' orbitals, made orthogonal by Löwdin's method, and our own script averages over energy, so counts and shares are approximate.", "A shell's centre is the mean energy of the middle 80% of its filled states, over all its element's atoms, and its marks are the means around their 10% and 90% points. Its count includes its share of the bonds, so a formally empty shell has one too.", "What a shell has below the lowest energy that is counted, as in the 2s bands of N, O and F, is left out, so its count can be short.", "Energies are from the Fermi level, and states are counted down to −12 eV, or −17 for Bi 6s. A shell may have gaps between its marks, so its centre is a mean and needn't be a level. Weight in a distant band can pull a mark far out, and the centre too.", "Densities of states are of both spins, and are converged to about 5%, except beside narrow peaks and in dips. Those at the Fermi level are averaged over about 0.1 eV, so beside a steep edge they take in its tail.", "The rest of the states lies in shells that aren't named, such as most elements' outer s, or in no orbital, as between the atoms. Most metals' empty p shells aren't projected on, so their neighbours' counts and shares take in part of that weight.", "The empty d shell of Ca is projected on for the shares, and not for the counts.", "The d shell of Ca is wide enough to take in part of the neighbours' states, so its weight at the Fermi level can be too high.", "These states are calculated without spin–orbit coupling, which would split Bi 6p."], "caution": "The crystal's structure or ground state is in some doubt; see the notes after the results.", "values": {"filled_shells": {"Bi 6s": {"electrons_per_atom": 1.4, "centre_eV": -9.41, "lower_mark_eV": -10.8, "upper_mark_eV": -0.7}, "Bi 6p": {"electrons_per_atom": 1.2, "centre_eV": -5.26, "lower_mark_eV": -6.0, "upper_mark_eV": -4.0}, "O 2p": {"electrons_per_atom": 5.2, "centre_eV": -3.5, "lower_mark_eV": -5.6, "upper_mark_eV": -2.3}}, "states_at_the_fermi_level_per_eV_per_atom": 0.23, "mean_states_per_eV_per_atom_in_ranges_from_the_fermi_level": {"−1.5 to 0 eV": 0.095, "−0.3 to 0 eV": 0.24, "0 to 0.3 eV": 0.25, "0 to 1.5 eV": 0.095}, "shares_at_the_fermi_level_percent": {"O 2p": 66, "Bi 6s": 27, "Ca 3d": 3, "the rest": 4}, "states_at_the_fermi_level_per_eV_per_atom_of_its_element": {"Ca 3d": 0.056, "Bi 6s": 0.43, "Bi 6p": 0.003, "O 2p": 0.27}}, "structure": {"cell": {"a": 6.532, "b": 6.873, "c": 8.967}, "sites": [["Ca", "4e", 0, 0.25, 0.6326], ["Bi", "4a", 0, 0, 0], ["Mg", "4c", 0.25, 0.25, 0.25], ["O", "8h", 0, 0.0385, 0.244], ["O", "8i", 0.2226, 0.25, 0.0118]], "relaxed_in": "r²SCAN", "starting_structure": "a calculated one from the Alexandria database"}, "ground_state": {"method": "r²SCAN", "program": "our DFT code", "energy_above_hull_meV_per_atom": 141, "magnetic_order": "none"}, "notes_on_the_results": {"notes": ["Within 1.5 eV of the Fermi level the density of states, per eV and atom and averaged over about 0.1 eV, is highest (0.31) at +0.30 eV. It stays above half of that from −0.42 to +0.47 eV. Within 1.5 eV of the Fermi level it is lowest (0.000) at the upper end of that range.", "The remaining notes are on the crystal's structure and ground state.", "By the formula's charges, its Bi has a partly filled s shell, so in the real crystal those ions may split into two valences and open a gap. In our tests BaBiO₃, SrBiO₃ and BiO₂ were metals with one Bi site, but had gaps in lower forms with two."]}, "run_times": {"this_property": ["Our DFT code, r²SCAN single point with density of states, 2 runs (14 atoms, 8×8×8 k-mesh, 14×14×14 k-mesh for the density of states): 50 to 59 s each on 16 vCPUs (Intel Xeon).", "Of these, the runs added for the analysis of the shells (methods run: r²SCAN) used 13 vCPU-minutes.", "Of these, the runs added for the analysis of the Fermi level (methods run: r²SCAN) used 16 vCPU-minutes.", "A calculation may also rest on runs that weren't added for it."]}}